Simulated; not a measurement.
{"formula": "RbHSeO4", "space_group": "P2_12_12_1", "property": "band gap", "method": {"name": "HSE06, without phonons or spin–orbit coupling, but for the values that name the coupling", "program": "dft"}, "notes": ["Coordinates of k are in the reciprocal axes of the conventional cell."], "structure": {"cell": {"a": 4.596, "b": 7.524, "c": 12.95}, "sites": [["Rb", "4a", 0.1817, 0.0493, 0.3777], ["H", "4a", 0.2176, 0.828, 0.6133], ["Se", "4a", 0.2307, 0.4613, 0.8746], ["O", "4a", 0.0166, 0.6727, 0.3299], ["O", "4a", 0.0292, 0.8202, 0.5722], ["O", "4a", 0.078, 0.5751, 0.7832], ["O", "4a", 0.1575, 0.4188, 0.4709]], "relaxed_in": "r²SCAN", "starting_structure": "a calculated one from the Materials Project"}, "values": {"band_gap_eV": 6.01, "gap_type": "direct", "valence_top_at": "Γ", "conduction_bottom_at": "Γ", "least_direct_gap_eV": 6.01, "band_gap_with_spin_orbit_eV": 6.01}, "ground_state": {"method": "r²SCAN", "program": "dft", "energy_above_hull_meV_per_atom": 0, "band_gap_eV": 4.71, "magnetic_order": "none"}, "notes_on_the_results": {"notes": ["The valence bands are as high at a point near k = (0.44, 0, 0), to within 0.01 eV.", "Spin–orbit coupling doesn't change the gap in r²SCAN on this structure, and so is taken not to change HSE06's."], "on_the_method": {"known_error": "In our tests on 19 crystals other than halides to which it gave over 6 eV, HSE06 missed the measured gap, mostly an edge of absorption, by 0.65 eV on average, and was usually too narrow."}}, "run_times": {"this_property": ["HSE06 single point with band energies (28 atoms, 18 k-points, bands at 7 k-points): 37 s on 16 vCPUs (AMD EPYC).", "r²SCAN+SOC single point with band energies (28 atoms, 24 k-points, with a search for the band edges over many further k-points): 2.4 min on 16 vCPUs (AMD EPYC).", "Together these used 49 vCPU-minutes.", "Of these, the runs added for a study of the band edges with spin–orbit coupling (methods run: r²SCAN+SOC) used 39 vCPU-minutes.", "A calculation may also rest on runs that weren't added for it."]}}